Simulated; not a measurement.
{"formula": "BaPtO3", "space_group": "P6_3mc", "property": "Raman spectrum", "method": {"name": "harmonic modes at Γ, from force constants, Born charges and Raman tensors by perturbation theory in r²SCAN, with Placzek's formula for a powder's areas at 532 nm and 300 K, off resonance", "program": "The DFT code, with our own scripts for the modes, their symmetries and their areas", "known_error": "In our tests on 40 insulators, half of 110 measured Raman lines were met within 1.4%, and nine in ten within 7%; the line of largest area was the one that is measured strongest in 8 of 10 crystals (whose spectra we took from memory), and no efficiency was set against a measured one."}, "notes": ["Strongest means of largest area. Widths aren't calculated, and a narrow line may stand taller.", "Only a few kinds of bond are examined in naming a mode's motion, so it may also stretch others.", "Polar modes are given at their transverse frequencies, with only the Raman area that is scattered within about 15 cm⁻¹ of those. Their longitudinal and oblique waves scatter at other frequencies, and are left out of the lines, the total and the shares.", "Stability away from Γ wasn't calculated.", "The values leave out spin–orbit coupling.", "The remaining notes are on the crystal's structure and ground state.", "In our tests on compounds of Rh, Ir, Pd, Pt or Au with oxygen or a halogen, the gap in r²SCAN was typically 30 to 50% narrower than HSE06's, which may itself be too wide.", "With spin–orbit coupling a gap in r²SCAN is usually too narrow, so it needn't be nearer the real one than the gap without."], "caution": "Some of these results are doubtful; see the notes after them.", "structure": {"cell": {"a": 5.703, "c": 5.557}, "sites": [["Ba", "2b", "1/3", "2/3", 0], ["Pt", "2a", 0, 0, 0.1271], ["O", "6c", 0.1502, 0.8498, 0.3757]], "relaxed_in": "r²SCAN", "starting_structure": "a calculated one from the Alexandria database"}, "values": {"lines_allowed_by_symmetry": 12, "strongest_line_cm-1": 624, "strongest_line_percent_of_area": 38, "strongest_line_efficiency_1e-9_per_cm_per_sr": 600, "total_efficiency_1e-9_per_cm_per_sr": 1600, "lines": [{"frequency_cm-1": 74, "symmetry": "A1", "area_percent_of_strongest": 3, "kinetic_energy_and_motion": "Ba 64%, Pt 30%"}, {"frequency_cm-1": 101, "symmetry": "E2", "area_percent_of_strongest": 24, "kinetic_energy_and_motion": "Ba 99%"}, {"frequency_cm-1": 104, "symmetry": "E1", "area_percent_of_strongest": 1, "kinetic_energy_and_motion": "Ba 64%, Pt 29%"}, {"frequency_cm-1": 155, "symmetry": "E2", "area_percent_of_strongest": "<1", "kinetic_energy_and_motion": "Pt 88%"}, {"frequency_cm-1": 281, "symmetry": "E2", "area_percent_of_strongest": 12, "kinetic_energy_and_motion": "O 100%"}, {"frequency_cm-1": 388, "symmetry": "E1", "area_percent_of_strongest": 2, "kinetic_energy_and_motion": "O 91%"}, {"frequency_cm-1": 436, "symmetry": "E2", "area_percent_of_strongest": "<1", "kinetic_energy_and_motion": "O 89%; stretches Pt–O"}, {"frequency_cm-1": 480, "symmetry": "A1", "area_percent_of_strongest": "<1", "kinetic_energy_and_motion": "O 82%, Pt 18%; stretches Pt–O"}, {"frequency_cm-1": 500, "symmetry": "E1", "area_percent_of_strongest": 98, "kinetic_energy_and_motion": "O 100%; stretches Pt–O"}, {"frequency_cm-1": 551, "symmetry": "E2", "area_percent_of_strongest": 21, "kinetic_energy_and_motion": "O 100%; stretches Pt–O"}, {"frequency_cm-1": 555, "symmetry": "E1", "area_percent_of_strongest": "<1", "kinetic_energy_and_motion": "O 90%; stretches Pt–O"}, {"frequency_cm-1": 624, "symmetry": "A1", "area_percent_of_strongest": 100, "kinetic_energy_and_motion": "O 100%; stretches Pt–O"}], "optical_modes_by_where_symmetry_allows_them": {"Raman": "5E2", "Raman and infrared": "3A1 + 4E1", "neither Raman nor infrared": "A2 + 4B1 + B2"}, "mean_electronic_permittivity": 4.69}, "ground_state": {"method": "r²SCAN", "program": "dft", "energy_above_hull_meV_per_atom": 23, "magnetic_order": "none"}, "notes_on_the_results": {"notes": ["The line at 500 cm⁻¹ is 98% as strong as the strongest, so a small error could make them change places.", "In the vibration at 624 cm⁻¹, with the largest move of an atom taken as 0.1 Å, the first-order changes of length include +0.07 Å for Pt–O (2.03 to 2.04 Å long) and −0.07 to 0.00 Å for Ba–O (2.76 to 2.94 Å long, and changing most at 2.76).", "With a least direct gap of only 2.42 eV in r²SCAN, the Raman strengths are rough, and in our test a gap of 1.2 eV gave ZnO the wrong strongest line. They grow fast as a gap narrows, so any error in the gap shows in them, and a laser of 2.33 eV that is near the real gap, or above it, gives other strengths, by resonance.", "The remaining notes are on the crystal's structure and ground state.", "The crystal lies 23 meV per atom above another structure of this formula, one built by analogy with a form of BaMnO₃, in space group P6_3cm."]}, "run_times": {"this_property": ["r²SCAN DFPT Γ-point phonons, permittivity and Born charges with their ground state (10 atoms, 5×5×5 k-mesh, further k-points of its own for the field's response): 20 s on 16 vCPUs (AMD EPYC).", "r²SCAN DFPT Raman tensors and χ⁽²⁾ with their ground state (10 atoms, 4×4×4 k-mesh, further k-points of its own for the field's response): 27 s on 16 vCPUs (AMD EPYC).", "Together these used 13 vCPU-minutes."]}}